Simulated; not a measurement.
{"formula": "CsTmCdTe3", "space_group": "Cmcm", "property": "the gap in a hybrid whose share of exact exchange follows the crystal's screening", "method": {"name": "a dielectric-dependent hybrid, starting from the crystal as relaxed in r²SCAN+rVV10", "program": "dft", "run_in": "DD-r²SCANH", "in_general": "DD-r²SCANH is r²SCAN with a share 1/ε∞ of exact exchange at every range. Elements beyond Ni bring spin–orbit coupling, except beside some lanthanides. Zero-point motion, narrowing wide gaps by up to 1 eV, is omitted. Allowing for both, over 39 solids (Riemelmoser et al., 2026, Nat. Commun. 17, 8323) its mean error was 0.1 eV for gaps under 4.5 eV and 0.4 above. HSE06 rivals it only below 2 eV. The DFT code gives the permittivity and the levels, and our own scripts find the band edges among them.", "caveats": ["This hybrid has no fitted number, but its authors chose r²SCAN as its base by agreement with measured band gaps, and this crystal may have been among those compared.", "Our PAW files hold the 4f electrons of Tm in the core, as those of a trivalent ion, so its 4f moments and levels are left out unless a method treats that shell by name."]}, "notes": ["The 4f electrons of Tm are held in the core, so this is the gap between the other bands, and any 4f level inside it is missed. The hybrid's stated error wasn't measured on such crystals.", "The DFT code can't include spin–orbit coupling with that core, and with Te present the coupling may narrow the gap, by anything from next to nothing to some tenths of an eV or more."], "values": {"band_gap_by_DD-r²SCANH_in_eV": 2.67, "excess_of_the_least_direct_gap_over_the_band_gap_by_DD-r²SCANH_in_eV": 0.07, "electronic_permittivity_by_r²SCAN": 6.06}, "structure": {"cell": {"a": 4.453, "b": 16.736, "c": 11.683}, "sites": [["Cs", "4c", 0, 0.2509, 0.25], ["Tm", "4a", 0, 0, 0], ["Cd", "4c", 0, 0.5418, 0.25], ["Te", "4c", 0, 0.9363, 0.25], ["Te", "8f", 0, 0.3766, 0.5427]], "relaxed_in": "r²SCAN+rVV10", "starting_structure": "a measured one from the Crystallography Open Database"}, "notes_on_the_results": {"notes": ["The DFT code calculated the crystal as relaxed in r²SCAN+rVV10, with no atom moved, in the dielectric-dependent hybrid DD-r²SCANH, which here is r²SCAN with 16.5% exact exchange at every range.", "That share is the inverse of the electronic permittivity, which by perturbation theory in r²SCAN is 6.06, the mean of the principal values 4.82, 6.55 and 6.81.", "Band gap in DD-r²SCANH, without spin–orbit coupling: 2.67 eV, indirect, from Γ to the zone-boundary point k = (0, 1, 0). The least direct gap is 2.74 eV, at Γ. Here k is in the reciprocal axes of the conventional cell."]}, "run_times": {"this_calculation": ["r²SCAN DFPT permittivity and Born charges with their ground state (12 atoms, 48 k-points, 256-point k-mesh for the field's response in a reduced basis): 3.6 min on 16 vCPUs (AMD EPYC).", "r²SCAN-based global hybrid single point with band energies (12 atoms, 24 k-points, bands at 3 k-points): 2.9 min on 16 vCPUs (AMD EPYC).", "Together these used 1.8 vCPU-hours."]}}